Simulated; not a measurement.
{"property": "core-level binding energies and their shifts (XPS)", "surface": "bare Mo(110)", "species": "ClF3 (chlorine trifluoride), after a reaction on the surface. It is split into Cl (bonded to the surface's Mo) and 3 × F (bonded to the surface's Mo). Within the adsorbate 3 Cl–F bonds opened.", "structure_from": "r²SCAN+rVV10 in our DFT code relaxed it, after a search with a learned potential. That search was for the whole adsorbate and met this product on the way, so other products may lie lower, and the barrier to it wasn't calculated. In that functional it lies at -13.94 eV from the clean slab and the free adsorbate.", "series": ["Core levels of the products of the adsorption of fluorinating gases on bare Mo(110), changing the gas", "Core levels of the products of the adsorption of the compounds MF3 on bare Mo(110), changing the central atom M", "Core levels of the products of the adsorption of ClF3 on the close-packed faces of bare metals, changing the metal", "Core levels of the products of the adsorption of ClF3 on the metals, nitrides and oxides that meet in selective deposition, changing the surface"], "slab": "The slab was cut from the bulk crystal, with 4 atomic layers. The lowest 2 are held at the bulk's places. Here its cell has 64 Mo, Cl and 3 F in all, on 1.12 nm², which makes 0.89 of the added species per nm².", "definition": "A binding energy is the energy that takes one electron out of that atom's core shell, with the other electrons relaxed and the nuclei held, as in the main line of an X-ray photoelectron spectrum (XPS). It counts from the Fermi level. For a shift from a gas, the clean face's work function is added. A shift is this line less the other, so that a positive one is a higher binding energy. Its initial-state part is the change in the depth of the shell's Kohn–Sham level without a hole, and its final-state part is the rest, which is negative where the hole is better screened. Satellites, multiplets and vibrations are left out.", "method": "Plane-wave PAW DFT in VASP 6.6.1, in r²SCAN, RPBE and PBEsol, all on that one structure, with a cutoff of 450 eV, real-space projectors, Gaussian smearing of 0.15 eV, a Γ-centred 3×3 mesh, and the Coulomb kernel cut off across the vacuum. The PAW files are Mo_sv, Cl_GW and F. Each energy is the difference of two self-consistent total energies, with and without the hole (ΔSCF). The hole is spherical and has no spin, and the rest of the core is frozen. The runs have no spin. The electron goes to the Fermi level. Our own classical correction, for a charge and its mirror image with the calculated dipole, takes out the repulsion of the hole's periodic images. Charges are Bader's, from critic2, and count the hole's own. They're only a rough guide to a shift, since a hole makes its atom's basin swell, and the border between two atoms of one element moves easily. So a species' gain of Bader electrons overstates what the hole draws from the slab, most of all where its atom is bonded to the surface. A bond here is a distance within about 0.4 Å of the sum of two covalent radii.", "scale": "The calculation gives only differences, so each functional is made to match one measured line of each element, which no shift depends on: Cl 2p3/2 at 207.39 eV in HCl gas (as given by Beach, 1985); F 1s at 694.31 eV in HF gas (as given by Beach, 1985); Mo 3d5/2 at 227.9 eV from the Fermi level in molybdenum (as given by the X-Ray Data Booklet).", "known_errors": "Our lab check was on faces of metals, clean and with atoms or small molecules. r²SCAN missed 19 measured shifts of the substrate's own top atoms by 0.07 eV on average, or 20% of their mean size (RPBE by 0.06 eV and PBEsol by 0.06 eV), and by 0.1 at most, and had the right sign in 15 of the 15 of 0.2 eV or more. It missed 34 binding energies by 0.20 eV on average, or 0.05% (RPBE by 0.26 eV and PBEsol by 0.27 eV), and by 0.7 at most. In a change of those from one species or surface to another it missed by 0.29 eV, or 23% of the changes' mean size. That met our own marks. It had no case like this one, with such a species on this sort of substrate, so these values' errors may be larger. On the molecules by which we chose the PAW files, r²SCAN's shifts differed on average from those of all-electron PySCF, whose whole core relaxes, by 0.09 eV for Cl (3%; 7 molecules; 0.03 eV in the final-state part alone), 0.03 eV for F (3%; 8 molecules; 0.01 eV in the final-state part alone) and 0.17 eV for Mo (3%; 4 molecules; 0.04 eV in the final-state part alone). In tests on Al, Cu or Ru, a line moved by 0.02 eV on average and 0.07 at most with the holes twice as far apart, at the same coverage (6 holes, in PBEsol); by 0.01 eV on average and 0.02 at most with a finer k-mesh (6 holes, in PBEsol); by 0.04 eV on average and 0.14 at most with a cutoff of 600 eV and exact projectors (6 holes, in r²SCAN). At the top of a tall species the holes' distance moved one by 0.11 eV. No thicker slab of a metal was tested. No shift of a surface species from a free molecule was checked against measurements, and such a one also has the error of the face's vacuum level. The lines are for this coverage, and include the field of the species in the other cells. In three PBEsol tests outside metals, a quarter of the coverage moved a line by 0.14 to 0.37 eV, or 14 to 27% of the species' change to the vacuum level. A line also depends on its structure: bonds 0.02 Å shorter moved one molecule's Hf 4f by 0.22 eV.", "substrate": {"about": "Its own lines are of a hole in a supercell of 64 atoms of the bulk crystal, at the slab's calculated lattice. The scales' crystals have lattices of their own, so even a pure metal's line can differ a little from the one that sets its scale.", "binding_energy_eV": {"Mo 3d5/2": {"r²SCAN": 227.9, "RPBE": 227.9, "PBEsol": 227.9}}, "clean_face's_work_function_eV": {"r²SCAN": 4.63, "RPBE": 4.45, "PBEsol": 4.74}, "work_function_with_the_species_in_r²SCAN_eV": 4.6}, "lines": [{"line": "Cl 2p3/2", "atom": "Cl1", "which_is": "Cl, bonded to 3 Mo of the surface", "atoms_like_it_with_itself": 1, "bond_lengths_ang": {"surface Mo": [2.5, 2.57, 2.57]}, "height_over_the_clean_face's_outermost_heavy_atom_ang": 1.9, "binding_energy_eV": {"r²SCAN": 199.39, "RPBE": 199.43, "PBEsol": 199.46}, "shifts": [{"from": "free ClF3's Cl bonded to 3 F", "eV": {"r²SCAN": -8.76, "RPBE": -8.61, "PBEsol": -8.38}, "initial-state_part_in_r²SCAN_eV": -4.87, "final-state_part_in_r²SCAN_eV": -3.89}], "in_r²SCAN": {"bader_charge_without_and_with_the_hole_e": [-0.64, -0.12], "species'_gain_of_bader_electrons_with_the_hole": 0.49, "correction_for_the_hole's_images_already_included_eV": -0.01}}, {"line": "F 1s", "atom": "F2", "which_is": "F, bonded to 3 Mo of the surface", "atoms_like_it_with_itself": 3, "bond_lengths_ang": {"surface Mo": [2.12, 2.3, 2.31]}, "height_over_the_clean_face's_outermost_heavy_atom_ang": 1.5, "binding_energy_eV": {"r²SCAN": 684.63, "RPBE": 684.59, "PBEsol": 684.72}, "shifts": [{"from": "free ClF3's F bonded to Cl (the mean of 3 such atoms, at 693.16 eV in r²SCAN, which lie from 692.35 to 694.77)", "eV": {"r²SCAN": -3.89, "RPBE": -3.96, "PBEsol": -3.71}, "initial-state_part_in_r²SCAN_eV": -0.68, "final-state_part_in_r²SCAN_eV": -3.21}], "in_r²SCAN": {"bader_charge_without_and_with_the_hole_e": [-0.75, -0.09], "species'_gain_of_bader_electrons_with_the_hole": 0.35, "range_of_the_like_atoms'_initial-state_shifts_from_this_one_eV": [-0.01, 0.08], "correction_for_the_hole's_images_already_included_eV": 0.0}}, {"line": "Mo 3d5/2", "atom": "Mo3", "which_is": "surface Mo bonded to 10 Mo, and to 2 F of the species", "atoms_like_it_with_itself": 1, "bond_lengths_ang": {"Mo": "2.62 to 3.22", "species F": [2.27, 2.28]}, "height_over_the_clean_face's_outermost_heavy_atom_ang": 0.1, "binding_energy_eV": {"r²SCAN": 227.93, "RPBE": 227.91, "PBEsol": 227.92}, "shifts": [{"from": "the substrate's own line", "eV": {"r²SCAN": 0.04, "RPBE": 0.01, "PBEsol": 0.03}, "initial-state_part_in_r²SCAN_eV": 0.25, "final-state_part_in_r²SCAN_eV": -0.21}], "in_r²SCAN": {"bader_charge_without_and_with_the_hole_e": [0.33, -0.07], "correction_for_the_hole's_images_already_included_eV": 0.0}}, {"line": "Mo 3d5/2", "atom": "Mo4", "which_is": "surface Mo bonded to 10 Mo, and to Cl of the species", "atoms_like_it_with_itself": 3, "bond_lengths_ang": {"Mo": "2.54 to 3.19", "species Cl": [2.5]}, "height_over_the_clean_face's_outermost_heavy_atom_ang": 0.1, "binding_energy_eV": {"r²SCAN": 227.75, "RPBE": 227.74, "PBEsol": 227.74}, "shifts": [{"from": "the substrate's own line", "eV": {"r²SCAN": -0.15, "RPBE": -0.16, "PBEsol": -0.15}, "initial-state_part_in_r²SCAN_eV": -0.05, "final-state_part_in_r²SCAN_eV": -0.1}], "in_r²SCAN": {"bader_charge_without_and_with_the_hole_e": [0.16, -0.27], "correction_for_the_hole's_images_already_included_eV": 0.0}}, {"line": "Mo 3d5/2", "atom": "Mo5", "which_is": "surface Mo bonded to 10 Mo, and to F of the species", "atoms_like_it_with_itself": 7, "bond_lengths_ang": {"Mo": "2.56 to 3.22", "species F": [2.12]}, "height_over_the_clean_face's_outermost_heavy_atom_ang": 0.0, "binding_energy_eV": {"r²SCAN": 227.86, "RPBE": 227.84, "PBEsol": 227.85}, "shifts": [{"from": "the substrate's own line", "eV": {"r²SCAN": -0.03, "RPBE": -0.05, "PBEsol": -0.05}, "initial-state_part_in_r²SCAN_eV": 0.06, "final-state_part_in_r²SCAN_eV": -0.09}], "in_r²SCAN": {"bader_charge_without_and_with_the_hole_e": [0.21, -0.22], "range_of_the_like_atoms'_initial-state_shifts_from_this_one_eV": [-0.06, 0.07], "correction_for_the_hole's_images_already_included_eV": 0.0}}], "agreement_of_the_functionals": {"shifts_whose_sign_they_agree_on": 3, "shifts_whose_sign_they_disagree_on": 0, "other_shifts_within_0.1_eV_of_zero_in_one_or_more": 2, "their_mean_span": "0.14 eV, or 5% of the shifts' mean size"}, "clean_face's_top_atoms'_binding_energies_in_r²SCAN_eV": ["Mo bonded to 10 Mo, 0.0 Å deep: 227.71", "Mo bonded to 14 Mo, 2.1 Å deep: 228.03"], "structure": {"about": "In Å, with z along the outward normal. The atoms with lines are numbered, and the rest of the species and the slab's nearest atoms follow.", "cell_ang": [[10.891, 0.0, 0.0], [-3.63, 10.268, 0.0], [0.0, 0.0, 19.0]], "atoms": ["Cl1 0.00 0.00 0.00", "F2 2.10 4.28 -0.46", "Mo3 0.44 -4.15 -1.86", "Mo4 -1.33 0.97 -1.88", "Mo5 3.39 3.42 -1.91", "F 2.06 -3.40 -0.44", "F 0.33 -5.94 -0.46", "Mo 1.58 -6.86 -1.91", "Mo 3.30 -4.24 -1.95", "Mo 2.42 -1.68 -1.90", "Mo 0.49 3.54 -1.91", "Mo 2.31 6.08 -1.89", "Mo -1.32 -6.76 -1.90", "Mo 1.49 0.82 -1.93", "Mo -0.41 -1.66 -1.91", "Mo 4.16 0.91 -1.93", "Mo -2.18 -4.17 -1.97", "Mo 4.17 4.75 -4.06", "Mo -3.99 0.87 -1.96", "Mo 2.39 2.19 -4.06", "Mo -0.34 2.18 -4.07", "Mo -2.15 -0.38 -4.06", "Mo 1.45 -2.94 -4.05", "Mo -0.36 -5.52 -4.06", "Mo 5.10 2.18 -4.08", "Mo -3.07 2.19 -4.06", "Mo -1.27 -2.97 -4.10", "Mo -3.09 -1.67 -1.94", "Mo 1.47 4.75 -4.07", "Mo 0.56 -0.38 -4.06", "Mo 2.36 -5.51 -4.06"]}, "run_times": ["the ground state of a slab in VASP, in PBEsol and then RPBE and then r²SCAN (68 atoms): 1,579 s on 16 vCPUs (AMD EPYC).", "a core hole of a slab in VASP, in PBEsol and then RPBE and then r²SCAN, 5 runs (68 atoms): 1,705 to 3,180 s each on 16 vCPUs (AMD EPYC, Intel Xeon)."]}